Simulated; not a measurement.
{"material": "amorphous SiO₂/largely crystalline HfO₂ with an oxide layer of 50% La and 50% Mg", "family": "dipole layers between amorphous silica and largely crystalline hafnia", "design": {"dopant": "La", "codopant": "Mg", "share": 50}, "added_cations_1e14_per_cm2": {"La": 3.63, "Mg": 3.63}, "method": "Learned potentials made this structure. NEP89 quenched the two films, and PET-MAD relaxed them, and then, with every mass set to 25 u, melted the middle of the stack at 5000 K, held it at 3200 K for 4.5 ps, cooled it to 1400 K in 9 ps and then to 100 K, and relaxed it. r²SCAN at 500 eV (PAW, Γ point, dipole correction) then relaxed it for up to 12 steps, towards 0.12 eV/Å. Atoms tagged 0 stayed where the potentials put them, and those tagged 2 moved as one body. The undoped stacks' and crystalline oxides' values were calculated beforehand in the DFT code, with the same PAW files. A threshold shift is the vacuum step of a blank, which is the same stack with a layer of HfO₂, less this stack's.", "check_against_measurements": "This method missed its check: for six elements, differences between mean shifts were 0.32 V off, where 0.25 was allowed and predicting no change gives 0.44. That supports a large change's direction, and not its size. The other quantities are unchecked.", "limits": "There is no silicon channel, gate metal or fixed charge, and the layer was put at the interface by hand. The potentials have no explicit long-range electrostatics. PET-MAD's energies favour large dipoles more than r²SCAN's do, so it probably exaggerates differences between layers. The slab's free faces can set its gap. The melt's height is fixed by an assumed volume for each oxide, which the added thickness mostly repeats.", "note": "This is one small glass. Its step scatters from glass to glass by 0.6 to 1.2 V, depending on the layer, so only the mean of many is a prediction. A state's shares are as the DFT code divides it among the atoms, and another division would give other shares.", "zero_of_the_shifts": "The blank only adds HfO₂ to HfO₂, which should shift nothing, yet its vacuum step lies 0.26 ± 0.05 V from that of the stack with no layer, for an unknown cause. So the zero of these shifts is unsure by about that much, and those from the blank were mostly more negative than the measured ones.", "threshold_shift_of_all_cells_V": {"mean": -0.512, "standard_error": 0.077, "cells": 128, "mean_from_the_stack_with_no_layer": -0.247}, "r2SCAN": {"vacuum_step_hafnia_less_silica_eV": -1.584, "slab_gap_eV": 4.097, "highest_filled_state_shares": {"Si": 0.0, "O": 0.95, "Hf": 0.05, "Mg": 0.0, "La": 0.0}, "lowest_empty_state_shares": {"Si": 0.0, "O": 0.41, "Hf": 0.59, "Mg": 0.0, "La": 0.0}, "threshold_shift_V": -0.348, "largest_force_left_eV_per_angstrom": 0.071, "dopants": {"La": {"effective_coordination_number": 5.17, "oxygen_bond_angstrom": 2.426, "share_of_its_oxygens_on_Si": 0.67, "share_of_its_oxygens_on_Hf": 0.44}, "Mg": {"effective_coordination_number": 4.21, "oxygen_bond_angstrom": 2.018, "share_of_its_oxygens_on_Si": 0.44, "share_of_its_oxygens_on_Hf": 0.56}}, "Si_O_Si_bridges": 40, "oxygens_on_one_Si": 16, "O_O_bonds": 0}, "structure_from_the_learned_potentials": {"cell_angstrom": [10.5, 10.5, 29.0], "elements": "Si O O O O Si Si O O O Si O Si O O Si Si O Si Si O O O O O O O Si O O Si O O O O O O O Si O Si Si O O Si O Si O O O O Si O O O O Si O O O Si O O Si O O Si O O Si Si Si O Hf Hf O O O O O O O O Hf O Hf O O O O O Hf O Hf O Hf O O O O O Hf Hf O O Hf Hf O O O O O Hf Hf O O O O Hf Hf O O O O Hf Hf O O O O Hf Hf O O Hf Hf O Hf Hf O O O Hf O Mg O O Mg O O La O O Mg O La La O O La O Mg", "tags": "000001011011011100101010101100101100001101100101011011011110000110100100221222121111112221212121122121112212111222111122122112111222222112212211111111111111111111", "positions_angstrom": [[2.89, 8.423, 5.93], [7.888, 6.806, 6.278], [8.286, 2.009, 7.257], [9.665, 8.575, 5.782], [4.387, 8.602, 5.355], [9.154, 1.214, 15.155], [6.776, 9.222, 8.812], [5.66, 3.137, 11.045], [7.873, 4.733, 10.62], [8.072, 8.752, 7.948], [8.886, 9.138, 13.795], [9.448, 0.379, 11.057], [1.938, 3.24, 6.997], [7.079, 0.125, 9.535], [8.404, 8.258, 15.112], [9.141, 5.552, 10.05], [1.843, 8.073, 8.471], [3.144, 2.26, 6.518], [5.697, 5.934, 13.393], [1.388, 6.0, 6.472], [8.055, 2.31, 10.368], [4.971, 0.527, 5.765], [2.483, 9.021, 12.888], [1.742, 9.541, 5.573], [8.914, 6.955, 10.854], [8.966, 5.626, 8.466], [0.174, 5.036, 10.219], [1.546, 5.544, 15.127], [0.643, 9.047, 7.93], [0.4, 2.81, 6.693], [0.252, 1.079, 10.283], [2.182, 4.626, 6.234], [4.302, 9.172, 11.146], [0.145, 6.444, 15.144], [7.006, 9.18, 5.52], [5.868, 2.868, 6.209], [1.496, 6.551, 8.003], [10.315, 5.756, 6.174], [2.938, 8.35, 11.451], [6.394, 6.596, 12.072], [8.16, 8.385, 6.353], [7.846, 0.793, 10.841], [6.706, 0.599, 11.964], [10.125, 0.452, 6.302], [8.85, 5.644, 6.843], [0.577, 2.612, 10.827], [0.329, 9.528, 6.392], [2.069, 8.213, 10.053], [4.987, 1.571, 8.269], [1.652, 0.387, 10.66], [3.046, 6.773, 11.885], [9.874, 1.693, 7.274], [0.192, 1.618, 14.767], [6.7, 8.171, 10.067], [2.157, 7.042, 5.495], [7.872, 8.65, 12.55], [7.491, 7.558, 11.36], [2.541, 4.293, 11.1], [10.446, 9.159, 13.587], [5.635, 9.435, 7.685], [4.702, 1.822, 6.676], [6.578, 3.609, 8.571], [3.113, 8.473, 7.547], [2.887, 5.261, 12.375], [8.352, 0.166, 14.152], [1.97, 3.516, 8.582], [1.313, 3.878, 10.094], [10.328, 1.296, 8.759], [8.047, 4.34, 6.379], [6.952, 3.476, 10.15], [7.188, 3.207, 7.101], [5.518, 9.542, 6.071], [3.491, 2.159, 21.818], [10.49, 0.689, 23.211], [1.61, 8.565, 18.016], [6.986, 2.159, 21.822], [5.235, 4.646, 23.587], [5.241, 7.088, 23.638], [1.044, 10.44, 18.584], [5.242, 9.896, 23.584], [5.78, 0.973, 17.956], [2.603, 6.762, 15.294], [8.845, 8.026, 20.081], [4.44, 1.227, 16.282], [6.65, 4.765, 14.002], [10.258, 6.549, 19.837], [10.487, 4.687, 21.63], [10.485, 7.41, 21.825], [10.495, 9.938, 21.626], [8.492, 0.536, 19.116], [1.743, 9.893, 23.582], [6.873, 1.878, 19.451], [3.488, 4.688, 21.632], [3.786, 6.734, 19.671], [10.488, 2.162, 21.824], [7.022, 7.162, 19.545], [2.754, 0.772, 15.22], [3.488, 7.408, 21.828], [8.736, 4.646, 23.586], [8.485, 5.62, 19.31], [6.992, 7.406, 21.819], [1.882, 3.67, 18.197], [9.114, 6.912, 16.41], [10.404, 7.488, 17.902], [1.742, 1.835, 23.634], [3.491, 0.689, 23.209], [6.738, 3.911, 15.823], [8.734, 7.091, 23.645], [8.476, 5.046, 16.512], [7.478, 7.68, 17.641], [8.818, 2.893, 19.97], [3.494, 9.933, 21.627], [6.989, 5.94, 23.215], [8.737, 3.276, 22.113], [5.578, 5.822, 19.5], [1.421, 9.329, 16.208], [1.682, 7.563, 19.924], [5.343, 5.022, 16.678], [6.987, 0.691, 23.213], [8.738, 8.526, 22.11], [9.521, 0.28, 16.456], [1.736, 4.643, 23.586], [8.742, 9.899, 23.578], [3.444, 7.678, 17.901], [9.059, 3.978, 18.227], [1.738, 8.524, 22.11], [2.774, 1.969, 17.42], [3.262, 4.949, 18.765], [5.337, 2.965, 20.016], [5.236, 1.84, 23.64], [5.237, 3.279, 22.113], [5.241, 8.524, 22.111], [1.732, 7.085, 23.64], [6.989, 9.936, 21.63], [10.484, 5.939, 23.216], [10.371, 1.309, 19.663], [0.322, 4.965, 18.669], [1.739, 3.277, 22.11], [3.485, 5.938, 23.218], [5.282, 8.216, 19.998], [8.736, 1.839, 23.64], [6.989, 4.684, 21.631], [1.142, 0.859, 16.541], [10.493, 2.397, 17.839], [5.199, 2.923, 12.998], [5.441, 10.141, 15.607], [4.025, 1.317, 12.655], [5.185, 4.251, 18.539], [7.099, 3.306, 17.977], [1.81, 4.977, 13.567], [4.436, 1.004, 10.297], [4.403, 4.899, 12.951], [5.304, 2.572, 15.131], [1.442, 8.242, 14.487], [1.437, 2.715, 19.96], [1.771, 0.823, 13.054], [5.382, 9.674, 13.327], [8.15, 2.397, 15.505], [5.272, 7.123, 14.382], [7.405, 9.951, 17.102], [1.616, 4.394, 16.234], [4.342, 6.668, 16.157]]}, "structure_after_r2SCAN": {"cell_angstrom": [10.5, 10.5, 29.0], "elements": "Si O O O O Si Si O O O Si O Si O O Si Si O Si Si O O O O O O O Si O O Si O O O O O O O Si O Si Si O O Si O Si O O O O Si O O O O Si O O O Si O O Si O O Si O O Si Si Si O Hf Hf O O O O O O O O Hf O Hf O O O O O Hf O Hf O Hf O O O O O Hf Hf O O Hf Hf O O O O O Hf Hf O O O O Hf Hf O O O O Hf Hf O O O O Hf Hf O O Hf Hf O Hf Hf O O O Hf O Mg O O Mg O O La O O Mg O La La O O La O Mg", "tags": "000001011011011100101010101100101100001101100101011011011110000110100100221222121111112221212121122121112212111222111122122112111222222112212211111111111111111111", "positions_angstrom": [[2.89, 8.423, 5.93], [7.888, 6.806, 6.278], [8.286, 2.009, 7.257], [9.665, 8.575, 5.782], [4.387, 8.602, 5.355], [9.206, 1.221, 14.987], [6.776, 9.222, 8.812], [5.671, 3.139, 11.011], [7.899, 4.72, 10.622], [8.072, 8.752, 7.948], [8.93, 9.158, 13.604], [9.449, 0.384, 11.053], [1.938, 3.24, 6.997], [7.096, 0.107, 9.544], [8.437, 8.294, 14.92], [9.163, 5.533, 10.042], [1.843, 8.073, 8.471], [3.144, 2.26, 6.518], [5.722, 5.902, 13.271], [1.388, 6.0, 6.472], [8.067, 2.305, 10.34], [4.971, 0.527, 5.765], [2.583, 8.952, 12.816], [1.742, 9.541, 5.573], [8.948, 6.948, 10.821], [8.966, 5.626, 8.466], [0.187, 5.0, 10.223], [1.521, 5.511, 14.919], [0.643, 9.047, 7.93], [0.4, 2.81, 6.693], [0.251, 1.06, 10.266], [2.182, 4.626, 6.234], [4.329, 9.156, 11.014], [0.13, 6.421, 14.918], [7.006, 9.18, 5.52], [5.868, 2.868, 6.209], [1.496, 6.551, 8.003], [10.315, 5.756, 6.174], [3.0, 8.306, 11.365], [6.392, 6.591, 11.962], [8.16, 8.385, 6.353], [7.846, 0.8, 10.838], [6.692, 0.638, 11.951], [10.125, 0.452, 6.302], [8.85, 5.644, 6.843], [0.622, 2.577, 10.834], [0.329, 9.528, 6.392], [2.038, 8.192, 10.049], [4.987, 1.571, 8.269], [1.651, 0.338, 10.579], [3.185, 6.731, 11.744], [9.874, 1.693, 7.274], [0.244, 1.627, 14.612], [6.686, 8.123, 10.0], [2.157, 7.042, 5.495], [7.87, 8.674, 12.408], [7.504, 7.535, 11.269], [2.613, 4.255, 11.001], [10.486, 9.117, 13.364], [5.635, 9.435, 7.685], [4.702, 1.822, 6.676], [6.578, 3.609, 8.571], [3.113, 8.473, 7.547], [2.954, 5.237, 12.253], [8.441, 0.194, 13.954], [1.97, 3.516, 8.582], [1.327, 3.852, 10.082], [10.328, 1.296, 8.759], [8.047, 4.34, 6.379], [6.968, 3.476, 10.137], [7.188, 3.207, 7.101], [5.518, 9.542, 6.071], [3.477, 2.17, 21.53], [10.476, 0.7, 22.923], [1.61, 8.556, 17.775], [6.972, 2.169, 21.534], [5.222, 4.657, 23.299], [5.227, 7.098, 23.35], [1.074, 10.432, 18.37], [5.228, 9.906, 23.296], [5.801, 0.951, 17.762], [2.586, 6.713, 15.13], [8.828, 8.021, 19.802], [4.476, 1.204, 16.124], [6.729, 4.761, 13.831], [10.246, 6.542, 19.562], [10.473, 4.698, 21.342], [10.471, 7.421, 21.537], [10.482, 9.949, 21.338], [8.5, 0.547, 18.908], [1.729, 9.904, 23.293], [6.881, 1.895, 19.22], [3.474, 4.698, 21.344], [3.784, 6.744, 19.408], [10.474, 2.172, 21.536], [7.017, 7.116, 19.285], [2.804, 0.704, 15.088], [3.475, 7.419, 21.54], [8.722, 4.657, 23.298], [8.487, 5.606, 19.04], [6.979, 7.417, 21.531], [1.893, 3.675, 17.951], [9.106, 6.903, 16.176], [10.4, 7.481, 17.642], [1.729, 1.845, 23.346], [3.477, 0.699, 22.921], [6.776, 3.902, 15.627], [8.721, 7.102, 23.357], [8.498, 5.033, 16.271], [7.458, 7.642, 17.384], [8.824, 2.906, 19.708], [3.481, 9.944, 21.339], [6.975, 5.951, 22.926], [8.723, 3.287, 21.825], [5.552, 5.802, 19.254], [1.4, 9.306, 15.984], [1.673, 7.564, 19.67], [5.354, 5.0, 16.446], [6.974, 0.702, 22.925], [8.724, 8.537, 21.822], [9.551, 0.269, 16.274], [1.722, 4.654, 23.298], [8.729, 9.91, 23.29], [3.45, 7.687, 17.65], [9.086, 3.96, 17.956], [1.724, 8.535, 21.822], [2.818, 1.977, 17.232], [3.253, 4.976, 18.475], [5.316, 2.958, 19.746], [5.222, 1.85, 23.352], [5.224, 3.289, 21.824], [5.228, 8.535, 21.823], [1.718, 7.096, 23.352], [6.975, 9.947, 21.341], [10.47, 5.95, 22.928], [10.374, 1.305, 19.425], [0.324, 4.959, 18.413], [1.725, 3.287, 21.822], [3.472, 5.949, 22.929], [5.286, 8.213, 19.711], [8.723, 1.85, 23.352], [6.976, 4.695, 21.343], [1.183, 0.848, 16.368], [10.52, 2.38, 17.608], [5.224, 2.853, 12.919], [5.474, 10.11, 15.451], [4.004, 1.303, 12.577], [5.167, 4.244, 18.279], [7.109, 3.301, 17.741], [1.802, 4.977, 13.367], [4.399, 1.01, 10.261], [4.434, 4.858, 12.887], [5.356, 2.53, 14.98], [1.434, 8.181, 14.31], [1.445, 2.728, 19.714], [1.787, 0.755, 12.944], [5.378, 9.586, 13.212], [8.208, 2.402, 15.342], [5.298, 7.101, 14.25], [7.434, 9.929, 16.909], [1.568, 4.327, 15.988], [4.329, 6.635, 15.972]]}, "run_times": ["melt and quench of 2 cells with the learned potential PET-MAD, 64 runs (162 atoms): 2,331 to 4,431 s each on 4 vCPUs (AMD EPYC, Intel Xeon).", "r²SCAN relaxation, 128 runs (162 atoms): 132 to 919 s each on 16 vCPUs (AMD EPYC, Intel Xeon).", "HSE06 single point, 4 runs (162 atoms): 407 to 680 s each on 16 vCPUs (AMD EPYC, Intel Xeon)."]}